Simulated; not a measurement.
{"formula": "NiIr2Pd", "space_group": "R-3m", "property": "plasma frequency and Fermi velocity", "method": {"name": "r²SCAN", "program": "The DFT code and BoltzTraP2 26.3.1", "known_error": "In our tests on 28 metals, its plasma frequencies missed the measured ones by 13% in the median and were mostly too high, most of all in the magnets Fe and FeSn, at 1.7 and 2.6 times the measured."}, "notes": ["BoltzTraP2 interpolated the bands from 3000 irreducible k-points. The sums over the Fermi surface are at 300 K, without spin–orbit coupling. The plasma frequency is Drude's, unscreened. All electrons are taken to have one mean free path λ, which isn't calculated. Correlations that make electrons heavier are left out.", "These are the figures of the magnetic order that is given, and can change much with that order.", "The remaining notes are on the crystal's structure and ground state.", "r²SCAN can give a metal moments that are too large, or that the real one lacks, and can choose the wrong order."], "structure": {"cell": {"a": 2.697, "c": 25.849}, "sites": [["Ni", "3a", 0, 0, 0], ["Ir", "6c", 0, 0, 0.2554], ["Pd", "3b", 0, 0, 0.5]], "relaxed_in": "r²SCAN", "starting_structure": "a calculated one from the Alexandria database"}, "values": {"plasma_frequency_eV": 7.18, "rms_fermi_velocity_1e5_m_per_s": 5.1, "resistivity_times_mean_free_path_1e-16_ohm_m2": 5.33, "lowest_plasma_frequency_eV": 6.45, "highest_plasma_frequency_eV": 7.52, "resistivity_times_mean_free_path_along_best_axis_1e-16_ohm_m2": 5.12, "resistivity_times_mean_free_path_along_worst_axis_1e-16_ohm_m2": 5.82, "spin_polarisation_of_current_percent": 3}, "ground_state": {"method": "r²SCAN", "program": "dft", "energy_above_hull_meV_per_atom": 80, "magnetic_order": "ferromagnetic"}, "notes_on_the_results": {"notes": ["The plasma frequency is 7.52 eV in the ab plane and 6.45 along c, with a root mean square of 7.18.", "The resistivity times λ is 5.12 × 10⁻¹⁶ Ω m² in the ab plane and 5.82 along c, with a harmonic mean of 5.33.", "The mean plasma frequency is 5.17 eV for the majority spin and 4.99 eV for the minority spin, which add in squares. In these sums the two spins have 0.61 and 0.42 states per eV and atom, with root-mean-square velocities of 4.78 and 5.52 × 10⁵ m/s. With one relaxation time, the current's spin polarisation is 3%, in favour of the majority spin."]}, "run_times": {"this_property": ["r²SCAN single point with band energies, 11 runs (4 atoms, 6,272 k-points, spin-polarised): from 15 s (bands at 750 k-points) to 43 s (bands at 532 k-points) on 16 vCPUs, summing to 4.2 min.", "BoltzTraP2, band interpolation and Boltzmann transport, 4 runs (4 atoms, 19 bands): from 28 s (160 irreducible k-points) to 1.9 min (3,000 irreducible k-points) on 4 vCPUs (AMD EPYC), summing to 3.7 min.", "Together these used 82 vCPU-minutes."]}}